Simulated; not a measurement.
{"formula": "Mg(O2)F2", "space_group": "C2/m", "property": "effective masses", "method": {"name": "r²SCAN+rVV10 without spin–orbit coupling or phonons, as the bare bands' conductivity masses, averaged over each edge's carriers at 300 K", "program": "The DFT code and BoltzTraP2 26.3.1"}, "notes": ["The layers lie in the ab plane.", "A carrier's mass is the harmonic mean over directions.", "The distance to the next band is the least at one k-point, among the states within 0.1 eV of the edge.", "The masses are averaged over magnetic domains.", "The moments are held in their order, which a real crystal may have lost at 300 K. Another order, even of nearly the same energy, can halve or double a heavy mass.", "Values are capped at 50 mₑ. A heavier mass is only rough, and the interpolation's noise can make it far too light.", "The remaining notes are on the crystal's structure and ground state.", "Where the moments lie on non-metals, the gap in r²SCAN+rVV10 can be far narrower than a hybrid functional's.", "r²SCAN+rVV10 can choose the wrong magnetic order, or give one to a crystal that really has none."], "caution": "Some of these results are doubtful; see the notes after them.", "values": {"electron_mass_mₑ": 4.9, "electron_masses_by_direction_mₑ": {"along a": 2.5, "along b": 5.0, "along c": "over 50"}, "electron_mass_within_layers_mₑ": 3.3, "electron_density_of_states_mass_mₑ": 7.6, "effective_density_of_conduction_states_at_300_K_per_cm3": 5.2e+20, "distance_to_the_next_conduction_band_of_its_spin_eV": 0.4, "hole_mass_mₑ": 7.7, "hole_masses_by_direction_mₑ": {"along a": 3.4, "along b": 10, "along c": "over 50"}, "hole_mass_within_layers_mₑ": 5.1, "hole_density_of_states_mass_mₑ": 16, "effective_density_of_valence_states_at_300_K_per_cm3": 1.5e+21, "distance_to_the_next_valence_band_of_its_spin_eV": 0.24}, "structure": {"cell": {"a": 5.302, "b": 3.046, "c": 8.068, "beta": 89.94}, "sites": [["Mg", "2a", 0, 0, 0], ["O", "4i", 0.0152, 0, 0.4261], ["F", "4i", 0.333, 0, 0.1157]], "relaxed_in": "r²SCAN+rVV10", "starting_structure": "a calculated one from the Alexandria database"}, "ground_state": {"method": "r²SCAN+rVV10", "program": "dft", "energy_above_hull_meV_per_atom": 81, "magnetic_order": "antiferromagnetic"}, "notes_on_the_results": {"notes": ["Electrons: 2.46 mₑ along a, 5.01 along b and 32000 along c, with a harmonic mean of 4.95. Within the layers the mass runs from 2.46 mₑ along a to 5.01 along b, with a harmonic mean of 3.30. Their density-of-states mass, with all bands and valleys, is 7.58 mₑ. At the edge's own wavevector, the next band of its spin lies 0.51 eV higher. Among the states within 0.1 eV of the edge, that vertical distance falls to about 0.40 eV.", "Holes: 3.42 mₑ along a, 10.2 along b and over 23000 along c, with a harmonic mean of 7.68. Within the layers the mass runs from 3.42 mₑ along a to 10.2 along b, with a harmonic mean of 5.12. Their density-of-states mass, with all bands and valleys, is 15.5 mₑ. At the edge's own wavevector, the next band of its spin lies 0.35 eV lower. Among the states within 0.1 eV of the edge, that vertical distance falls to about 0.24 eV.", "The gap of these bands, 2.55 eV, is well under HSE06's, 4.43, so their edges may be other states than the real ones, or have other shapes.", "The magnetic cell is twice as large as the crystal's primitive cell. That folds the bands, so the next band can be the same one, brought from another wavevector.", "The remaining notes are on the crystal's structure and ground state.", "In its magnetic order, a distortion strains the crystal by up to 0.8% and shifts atoms by up to 0.04 Å, which is averaged out in the structure that is given."], "on_the_method": {"known_error": "We have no test on magnets or on bands as narrow as its electrons' and holes', whose masses depend strongly on the functional, and whose real carriers often hop as small polarons."}}, "run_times": {"this_property": ["r²SCAN+rVV10 single point with band energies, 6 runs (10 atoms, 288 k-points, spin-polarised): from 6 s (bands at 1 k-point) to 18 s (bands at 320 k-points) on 16 vCPUs, summing to 76 s.", "BoltzTraP2, band interpolation and Boltzmann transport (10 atoms, 8 bands, 511 irreducible k-points): 14 s on 4 vCPUs (AMD EPYC).", "Together these used 21 vCPU-minutes."]}}